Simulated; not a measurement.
{"title": "H₂O₂ breaking the Si–Si back bond of (*Si)₂Si(OH)₂, on Si(111), with one H on each top Si atom (after 1 H₂O)", "sort": "cleavage of a back bond", "process": "chemical etching, by neutral molecules or atoms in a vacuum, with no ions, light or solvent", "equation": "(*Si)₂Si(OH)₂ + H₂O₂(g) → (*Si)Si(OH)₃ + *Si(OH)", "notation": "A star marks an atom that is bound to the rest of the solid, a dot a dangling bond, and (g) one molecule or atom in the gas.", "surface": "Si(111), with one H on each top Si atom. On the reacting Si atom, OH took the place of H. The surface had already been through (*Si)₃Si(OH) + H₂O(g) → (*Si)₂Si(OH)₂ + *SiH. Each earlier step gave the lowest such product that a search found, whatever its barrier.", "molecules": ["H₂O₂, hydrogen peroxide"], "series": [{"series": "A molecule breaks one of a surface atom's bonds (the proton's relay: none; the surface: Si(111), with one H on each top Si atom; the site: 1; the bond: to *Si (a back bond); the atom's end groups: (OH)₂; the atom's bonds to the solid: 2; the earlier steps: 1 × H₂O)", "what_changes": "the etchant", "here": "H₂O₂"}, {"series": "A molecule breaks one of a surface atom's bonds (the etchant: H₂O₂; the proton's relay: none; the atom's end groups: (OH)₂; the atom's bonds to the solid: 2; the earlier steps: 1 × H₂O; the kind of bond: one to the solid)", "what_changes": "the surface and its site, and where an atom has unlike bonds the one that breaks", "here": "Si(111), with one H on each top Si atom; site 1; (*Si)₂Si(OH)₂; bond to *Si (a back bond)"}, {"series": "A molecule breaks one of a surface atom's bonds (the etchant: H₂O₂; the proton's relay: none; the surface: Si(111), with one H on each top Si atom; the site: 1; the atom's end groups at first: (OH); the kind of bond: one to the solid; the earlier steps' gas: H₂O)", "what_changes": "the number of earlier steps on that atom", "here": "1, (*Si)₂Si(OH)₂, bond to *Si (a back bond)"}], "method": {"slab": "The slab was cut from the bulk crystal, with 3 bilayers and an H-capped back. The lowest bilayer and its H are held. For this record DFT relaxed all but the 27 held atoms of the slab's 76 (Si₅₄H₂₀O₂), in a periodic cell of 11.53 by 11.53 Å at 120° (1.15 nm²) that is 25 Å high.", "dft": "Plane-wave PAW DFT, with a cutoff of 540 eV (around which the plane waves fade out), a 2×2 mesh of k-points shifted from Γ by 0.5 and 0.5 of a step, Gaussian smearing of 0.01 eV and a dipole correction. Each gas is one molecule in a box, at the same cutoff. Structures were converged on r²SCAN+rVV10's own forces, to 0.03 eV/Å unless a doubt says otherwise, by our optimiser, in which a learned potential only chooses the next point. Each energy is then a single point with a search for lower electronic states, magnetic ones included. The values in HSE06-D3(BJ), rev-vdW-DF2, RPBE and ωB97M-V are such single points on r²SCAN+rVV10's structures, and not those methods' own minima or saddles. RPBE has no dispersion term, so can put a state that dispersion binds, as it does a large adsorbed molecule, far too high.", "search": "Paths were searched with the potential PET-MAD (PET-MAD-S 1.6, learned from r²SCAN without spin), with D3(BJ) added. From 2 choices of reacting atoms it relaxed 80 poses with the bonds half made, tried to climb from 16 of them to saddles, and drove the bonds from 26 other starts, and found 0 paths. A path, or another reaction altogether, may exist. Beside those counts, a second search from 40 new starts, with another learned potential, offered DFT no further path. Paths that begin after some other reaction were refused. That was so for 2 of the first search's tries, so another reaction may come first. Products with no other broken bond were also sought from every side of the bond. A further try sought open lines along which to lead the etchant to the bond, but none looked promising in PET-MAD, so DFT followed none.", "zero_point_terms": "They are harmonic, from the vibrations of 16 atoms at and around the reacting bonds, with all the others held.", "warnings": "The optimiser's points go through the program's interface for dynamics, which can warn of a trajectory's energy whenever the search jumps to an unrelated structure. A real change of electronic state at a given structure shows against its single point, and is then listed as a doubt."}, "known_errors": ["Where 17 saddles from the same search were set against experiments, mostly for small molecules on silicon and metals, r²SCAN+rVV10's energy from the gas was off by 0.38 eV on average (70% of their mean size), and too low in 16. Against seven measured activation energies of eliminations from silanes, halodisilanes and germanes in the gas, r²SCAN+rVV10 with zero-point terms was off by 0.18 eV on average (8%), and missed our mark on the changes between like reactions (0.28 eV off, or about 100% of their mean size). On those molecules ωB97M-V (7%) and CCSD(T) (5%) met our marks. The highest step of one atom's removal didn't predict the measured activation energies of eight whole etches of Si and SiO₂, and missed our mark. Three of those, all by halogens or their atoms, had a stage for which no path to a stable product was found, and the other five were off by 0.8 eV on average (about 80%).", "In a random 44 steps with a whole barrier, a harder search from another seed moved that by a mean 0.04 eV (3%), and lowered no highest saddle by over 0.05 eV, but in two it found only a barrier 0.3 or 0.5 eV (5 or 48%) higher. Of eight with a partial or stray path, it lowered one by 1.05 eV (75% of those barriers' mean). Of 11 with no barrier, it gave a saddle in one. ", "Energies are electronic ones, extrapolated to no smearing, with no zero-point, thermal or entropy terms and no spin–orbit coupling. They hold for this slab and coverage, and the slab's size wasn't varied for this case.", "A surface that earlier steps prepared may not be in its lowest form. "], "doubts": ["In this step both of the molecule's halves form new bonds. A step in which one atom is taken and the rest escapes as a radical wasn't searched, and may be easier."], "reacting_bonds": {"mechanism_searched": "The reacting Si atom gains OH, and the Si atom from which it parts gains OH.", "where_the_product's_search_began": "directly", "bonds_to_form": ["Si46–O77", "Si43–O78"], "bonds_to_break": ["O77–O78", "Si46–Si43"]}, "outcome": "No path for this step was found, so the barrier is unknown. The search ended thus: “The search with the potential found no path.” The product is the lowest that a separate search with the potential found, relaxed by DFT. But a freer search for the etchant's first reaction there, which has a record of its own, did find a path on which this bond parts.", "values": [{"quantity": "barrier", "definition": "No path was found.", "eV": null}, {"quantity": "reaction energy", "definition": "The energy of the surface after the step less that of the reactants apart. It's negative where the step releases energy.", "eV": {"r²SCAN+rVV10": -4.67, "HSE06-D3(BJ)": -4.41, "rev-vdW-DF2": -4.3, "RPBE": -3.48, "ωB97M-V": -4.79}, "agreement": "The slab's 4 methods with dispersion agree on the sign, and span 0.49 eV, or 10% of r²SCAN+rVV10's value. RPBE, without dispersion, has the same sign as r²SCAN+rVV10.", "zero_point_term_to_add_eV": {"r²SCAN+rVV10": 0.09}}], "states": {"about": "All of these are r²SCAN+rVV10's, unless a key names another method. An atom's number is its place in the cell, and a bonded neighbour is any atom within about 1.3 times the sum of the covalent radii, which at a saddle can be a mere contact. Energies count from the surface before the step, with any arriving gas far away. Stiff vibrations are the harmonic ones above 1300 cm⁻¹, of the atoms around the reacting bonds alone. Bader's charges are left out where their basins were doubtful, and on a slab with covalent bonds between like atoms, where their signs can mislead. Löwdin's are on another scale, and are too positive by the electrons that their orbitals miss, as their mean shows. A slab's gap and edges are those of the whole thin slab at its k-points, surface states and underside included, so they aren't the material's own. Those points omit Γ, so they can overstate even the slab's gap, and serve only to compare states. Where a molecule has no bound empty level, its LUMO is a state of its box. The dipole is the whole cell's, and is positive where its positive end is on top.", "in_order": [{"state": "the surface before the step", "is": "a minimum", "lengths_Å": {"Si46–Si43": 2.38}, "stiff_vibrations_per_cm": [2138, 2146, 3819, 3837], "bonded_neighbours_Å": {"Si43": "Si52 2.34, Si47 2.35, Si46 2.38, Si28 2.39", "Si46": "O74 1.66, O72 1.66, Si43 2.38, Si45 2.38"}, "loewdin_charges_e": {"Si43": -0.06, "Si46": 1.09, "mean of all atoms": 0.04}, "gap_eV": {"r²SCAN+rVV10": 1.48, "HSE06-D3(BJ)": 1.9}, "band_edges_from_the_vacuum_eV": {"r²SCAN+rVV10": {"highest_filled": -4.96, "lowest_empty": -3.48}, "HSE06-D3(BJ)": {"highest_filled": -5.21, "lowest_empty": -3.31}}, "dipole_e_Å": 0.07}, {"state": "the arriving gas", "is": "a molecule of H₂O₂", "lengths_Å": {"O77–O78": 1.45}, "stiff_vibrations_per_cm": [1335, 1441, 3755, 3759], "bonded_neighbours_Å": {"O77": "H79 0.97, O78 1.45", "O78": "H80 0.97, O77 1.45"}, "loewdin_charges_e": {"O77": -0.36, "O78": -0.36, "mean of all atoms": 0.04}, "homo_lumo_gap_eV": {"r²SCAN+rVV10": 5.96, "HSE06-D3(BJ)": 7.36}}, {"state": "the surface after the step", "is": "a minimum", "energy_eV": -4.67, "lengths_Å": {"Si46–O77": 1.67, "Si43–O78": 1.69, "O77–O78": 2.38, "Si46–Si43": 3.55}, "stiff_vibrations_per_cm": [2143, 2192, 3678, 3781, 3825, 3853], "bonded_neighbours_Å": {"Si43": "O78 1.69, Si47 2.32, Si52 2.33, Si28 2.41", "Si46": "O72 1.65, O77 1.67, O74 1.68, O78 2.08, Si45 2.40", "O77": "H79 0.96, Si46 1.67", "O78": "H80 0.97, Si43 1.69, Si46 2.08"}, "loewdin_charges_e": {"Si43": 0.54, "Si46": 1.49, "O77": -0.77, "O78": -0.67, "mean of all atoms": 0.04}, "gap_eV": {"r²SCAN+rVV10": 1.47, "HSE06-D3(BJ)": 1.89}, "band_edges_from_the_vacuum_eV": {"r²SCAN+rVV10": {"highest_filled": -5.03, "lowest_empty": -3.56}, "HSE06-D3(BJ)": {"highest_filled": -5.29, "lowest_empty": -3.4}}, "dipole_e_Å": 0.03, "other_bonds_since_the_reactants": "Si46–O78 formed"}]}, "structures": {"about": "Positions in Å of the reacting groups and the atoms that hold them, with the vacuum along +z. The minima and saddles are r²SCAN+rVV10's. The slab is periodic in its plane, so two bonded atoms may be printed a cell apart.", "the surface before the step": "Si28 1.95 5.52 11.49; Si43 1.86 5.50 13.88; Si45 3.78 2.19 13.88; Si46 3.30 4.12 15.18; Si47 1.87 7.74 14.57; Si52 -0.12 4.43 14.51; O72 2.45 3.62 16.52; O74 4.54 4.86 16.01", "the surface after the step": "Si28 1.95 5.53 11.51; Si43 1.74 5.64 13.90; Si45 3.75 2.17 14.02; Si46 3.55 3.46 16.04; Si47 1.78 7.87 14.52; Si52 -0.09 4.37 14.58; O72 2.02 3.69 16.63; O74 3.94 2.21 17.09; O77 4.73 4.57 16.44; O78 3.00 5.12 14.90; H79 5.27 4.28 17.18; H80 3.67 5.77 15.13"}, "run_times": ["relaxations with the learned potential PET-MAD and D3(BJ), 2 runs (73 to 76 atoms): 78 to 123 s each on 8 vCPUs (AMD EPYC, Intel Xeon).", "r²SCAN+rVV10 relaxation, with the learned potential PET-MAD choosing the steps, 14 runs (73 to 80 atoms): 27 to 65 s each on 16 vCPUs (AMD EPYC, Intel Xeon).", "r²SCAN+rVV10 single point, with a search for lower electronic states, 17 runs (73 to 80 atoms): 36 to 560 s each on 16 vCPUs (AMD EPYC, Intel Xeon).", "search for the lowest product with the learned potential PET-MAD and D3(BJ), 2 runs (76 to 80 atoms): 187 to 322 s each on 16 vCPUs (AMD EPYC, Intel Xeon).", "r²SCAN+rVV10 relaxation of a molecule in the DFT code, with the learned potential PET-MAD choosing the steps, 2 runs (3 to 4 atoms): 9 to 34 s each on 8 vCPUs (AMD EPYC, Intel Xeon).", "r²SCAN+rVV10 single point of a molecule in the DFT code, with a search for lower electronic states, 2 runs (3 to 4 atoms): 13 to 22 s each on 8 vCPUs (AMD EPYC).", "search for the step's paths with the learned potential PET-MAD and D3(BJ), 2 runs (80 atoms): 2,041 to 3,582 s each on 16 vCPUs (AMD EPYC).", "starts for a second search with the learned potential PET-MAD and D3(BJ), 2 runs (80 atoms): 177 to 279 s each on 8 vCPUs (AMD EPYC).", "searches for saddles and their ends with a learned potential, and not DFT, 2 runs (80 atoms): 62 to 338 s each on one shared H100.", "rev-vdW-DF2 single point of a molecule in the DFT code, with a search for lower electronic states (4 atoms): 14 s on 8 vCPUs (AMD EPYC).", "RPBE single point of a molecule in the DFT code, with a search for lower electronic states (4 atoms): 11 s on 8 vCPUs (AMD EPYC).", "HSE06-D3(BJ) single point of a molecule in the DFT code, with a search for lower electronic states (4 atoms): 21 s on 8 vCPUs (AMD EPYC).", "ωB97M-V single point of a molecule in the DFT code, with a search for lower electronic states (4 atoms): 61 s on 8 vCPUs (AMD EPYC).", "rev-vdW-DF2 single point, with a search for lower electronic states, 3 runs (76 to 80 atoms): 36 to 54 s each on 16 vCPUs (AMD EPYC, Intel Xeon).", "RPBE single point, with a search for lower electronic states, 3 runs (76 to 80 atoms): 29 to 45 s each on 16 vCPUs (AMD EPYC, Intel Xeon).", "HSE06-D3(BJ) single point, with a search for lower electronic states, 2 runs (76 to 80 atoms): 13 to 14 s each on one H200.", "ωB97M-V single point, with a search for lower electronic states, 2 runs (76 to 80 atoms): 31 to 35 s each on one H200.", "r²SCAN+rVV10 force constants by finite differences in the DFT code, 6 runs (76 to 80 atoms): 320 to 1,123 s each on 16 vCPUs (AMD EPYC, Intel Xeon).", "r²SCAN+rVV10 force constants by finite differences in the DFT code (4 atoms): 80 s on 8 vCPUs (AMD EPYC).", "r²SCAN+rVV10 search for saddles and their ends in the DFT code, with the learned potential PET-MAD choosing the steps (80 atoms): 1,313 s on 16 vCPUs (AMD EPYC).", "HSE06-D3(BJ) single point, with a search for lower electronic states (76 atoms): 305 s on 16 vCPUs (AMD EPYC).", "rev-vdW-DF2 single points on 3 structures in the DFT code, with a search for lower electronic states (80 atoms): 117 s on 16 vCPUs (AMD EPYC).", "RPBE single points on 3 structures in the DFT code, with a search for lower electronic states (80 atoms): 108 s on 16 vCPUs (AMD EPYC).", "HSE06-D3(BJ) single points on 3 structures in the DFT code, with a search for lower electronic states (80 atoms): 743 s on 16 vCPUs (AMD EPYC).", "single points of a molecule or a capped cluster in HSE06-D3(BJ), ωB97M-V, r²SCAN+rVV10, in a triple-zeta basis, in the DFT code, 5 runs (4 to 26 atoms): 7 to 56 s each on 8 vCPUs (AMD EPYC, Intel Xeon).", "CCSD(T) of a molecule or a capped cluster in a triple-zeta basis, with MP2 in a quadruple-zeta one, in the DFT code (22 atoms): 170 s on 16 vCPUs (Intel Xeon 6975P-C).", "CCSD(T) of a molecule or a capped cluster in a triple-zeta basis, with MP2 in a quadruple-zeta one, in the DFT code (4 atoms): 7 s on 8 vCPUs (AMD EPYC).", "CCSD(T) of a molecule or a capped cluster in a triple-zeta basis, with MP2 in a quadruple-zeta one, in the DFT code, 3 runs (26 atoms): 307 to 707 s each on 32 vCPUs (Intel Xeon).", "search for open lines to the bond with the learned potential PET-MAD and D3(BJ) (80 atoms): 1,295 s on 16 vCPUs (AMD EPYC).", "search for an intact product with the learned potential PET-MAD and D3(BJ) (80 atoms): 474 s on 16 vCPUs (AMD EPYC)."]}